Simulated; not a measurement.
{"formula": "MgV3O(PO4)3", "space_group": "P2_1/m", "property": "effective masses", "method": {"name": "r²SCAN+U without spin–orbit coupling or phonons, as the bare bands' conductivity masses, averaged over each edge's carriers at 300 K", "program": "The DFT code and BoltzTraP2 26.3.1"}, "notes": ["A carrier's mass is the harmonic mean over directions.", "The distance to the next band is the least at one k-point, among the states within 0.1 eV of the edge.", "A density-of-states mass is that of one band with both spins which would hold as many carriers.", "The moments are held in their order, which a real crystal may have lost at 300 K. Another order, even of nearly the same energy, can halve or double a heavy mass.", "Values are capped at 50 mₑ. A heavier mass is only rough, and the interpolation's noise can make it far too light.", "These masses can depend strongly on the U, and with the same U two codes differed by a quarter in one of our tests. Real carriers in such a crystal may hop as small polarons, which are left out.", "Coordinates of k are in the reciprocal axes of the conventional cell.", "The remaining notes are on the crystal's structure and ground state.", "In our tests on oxides, the gap in r²SCAN with a U missed measured ones by 0.5 eV on average, and was about as often too wide as too narrow.", "r²SCAN+U can choose the wrong magnetic order, or give one to a crystal that really has none."], "caution": "Some of these results are doubtful; see the notes after them.", "structure": {"cell": {"a": 7.492, "b": 6.392, "c": 9.897, "beta": 100.33}, "sites": [["Mg", "2e", 0.3694, 0.25, 0.8058], ["V", "2a", 0, 0, 0], ["V", "2e", 0.3514, 0.25, 0.2049], ["V", "2e", 0.7804, 0.25, 0.4284], ["P", "2e", 0.2182, 0.25, 0.5029], ["P", "2e", 0.6756, 0.25, 0.1027], ["P", "2e", 0.7293, 0.25, 0.7607], ["O", "2e", 0.0257, 0.25, 0.4168], ["O", "2e", 0.1211, 0.25, 0.0962], ["O", "2e", 0.3489, 0.25, 0.4007], ["O", "2e", 0.4831, 0.25, 0.0181], ["O", "2e", 0.6289, 0.25, 0.249], ["O", "2e", 0.7736, 0.25, 0.6173], ["O", "2e", 0.9108, 0.25, 0.8649], ["O", "4f", 0.2162, 0.5483, 0.9088], ["O", "4f", 0.2504, 0.0648, 0.6036], ["O", "4f", 0.3894, 0.5651, 0.2126]], "relaxed_in": "r²SCAN+U (U = 1 eV on V)", "starting_structure": "a calculated one from the Materials Project"}, "values": {"electron_mass_mₑ": "over 50", "electron_masses_by_direction_mₑ": {"along a": 38, "along b": "over 50", "normal to the ab plane": "over 50"}, "electron_density_of_states_mass_mₑ": 14, "effective_density_of_conduction_states_at_300_K_per_cm3": 1.4e+21, "conduction_bottom_at": "zone-boundary point k = (0.5, 0, −0.5)", "distance_to_the_next_conduction_band_of_its_spin_eV": 0.0, "distance_to_the_conduction_bottom_of_the_other_spin_eV": 0.49, "hole_mass_mₑ": 5.8, "hole_masses_by_direction_mₑ": {"along b": 2.0, "along [101]": 34, "at 15° from [10−1]": "over 50"}, "hole_density_of_states_mass_mₑ": 5.2, "effective_density_of_valence_states_at_300_K_per_cm3": 3e+20, "valence_top_at": "zone-boundary point k = (0.5, 0, −0.5)", "distance_to_the_next_valence_band_of_its_spin_eV": 0.19, "distance_to_the_valence_top_of_the_other_spin_eV": 0.25}, "ground_state": {"method": "r²SCAN+U", "program": "dft", "energy_above_hull_meV_per_atom": 60, "magnetic_order": "ferrimagnetic", "kind_of_order_is_decided_in_this_method": false}, "notes_on_the_results": {"notes": ["Electrons, whose edge lies at the zone-boundary point k = (0.5, 0, −0.5): 37.9 mₑ along a, 73 along b and 6000 normal to the ab plane, with a harmonic mean of 75. Their density-of-states mass, that of one band with both spins which would hold as many carriers as all their valleys do, is 14.3 mₑ. At the edge's own wavevector, the next band of its spin lies 0.06 eV higher. Among the states within 0.1 eV of the edge, that vertical distance falls to zero. The other spin's edge lies about 0.49 eV higher.", "Holes, whose edge lies at the zone-boundary point k = (0.5, 0, −0.5): 2.04 mₑ along b, 34.4 along [101] and 1400 at 15° from [10−1], with a harmonic mean of 5.76. Their density-of-states mass, that of one band with both spins which would hold as many carriers as all their valleys do, is 5.21 mₑ. At the edge's own wavevector, the next band of its spin lies 0.26 eV lower. Among the states within 0.1 eV of the edge, that vertical distance falls to about 0.19 eV. The other spin's edge lies about 0.25 eV lower.", "The gap of these bands, 0.95 eV, is well under HSE06's, 2.47, but HSE06 can overstate the gaps of such compounds, so either may be the nearer.", "The remaining notes are on the crystal's structure and ground state.", "The magnetic order is undecided, since the lowest states are too close to rank with confidence."], "on_the_method": {"known_error": "We have no test on magnets or on bands as narrow as its electrons' and holes', whose masses depend strongly on the functional and the U, and whose real carriers often hop as small polarons."}}, "run_times": {"this_property": ["r²SCAN+U single point with band energies, 4 runs (40 atoms, 96 k-points, spin-polarised): from 89 s (bands at 39 k-points) to 4.8 min (bands at 320 k-points) on 16 vCPUs, summing to 10 min.", "BoltzTraP2, band interpolation and Boltzmann transport (40 atoms, 8 bands, 263 irreducible k-points): 3 s on 4 vCPUs (Intel Xeon).", "Together these used 2.7 vCPU-hours."]}}